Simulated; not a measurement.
{"material": "amorphous Al₇₇Hf₁₇Sr₆ oxynitride with 7% N", "nominal_atomic_percent": {"Al": 30.77, "Hf": 6.79, "N": 4.2, "O": 55.84, "Sr": 2.4}, "how_its_cells_were_made": "The learned potential PET-MAD-S 1.6 cooled 6 melts of about 99 atoms (starting temperature 3200 to 3700 K) at 71 to 82 K/ps, with its pressure corrected to DFT's, to 45% of their starting temperature, and then to 300 K in a few ps. VASP, in r²SCAN+rVV10 without spin, then relaxed each glass's atoms and volume at 0 K. Springs kept the hot anions from pairing. So fast a quench leaves more disorder than a real glass has, and the composition may really crystallise or unmix.", "cells": 6, "density": {"method": "The volume that VASP's r²SCAN+rVV10 gave after the learned potential's quench.", "known_error": "It was 4% from the measured density (root mean square) in 45 oxide glasses and dense films.", "g_per_cm3": 4.58}, "thermal_conductivity": {"method": "Calculated by the harmonic theory of Allen and Feldman, in r²SCAN+rVV10 without spin, by our plane-wave PAW DFT code. That relaxed each cell's atoms again at its volume, to 0.003 eV/Å, and found its force constants by perturbation theory, at 500 eV and Γ. They were interpolated to 4×4×4 wavevectors, with the long-ranged forces of the Born charges. A mode's diffusivity sums its couplings to the others by the heat flux, and we gave that sum's delta function a Gaussian's standard deviation of 1.4 to 1.5 meV, which is four spacings of the lower half of the modes. The modes have Bose–Einstein statistics, and the structure is frozen at every temperature. Anharmonicity, the long free paths of sound waves, any electrons' heat and a film's interfaces are left out.", "known_error": "It usually reads low, and it failed its check on films. For about 55 bulk oxide glasses at room temperature, it gave a median 0.8 of the measured value, and 0.65 to 1.1 for eight in ten. About a quarter of those were measured as diffusivities, which we multiplied by our own heat capacities. For 19 oxide and nitride films the median was 0.8 too, but that range was 0.5 to 1.6, and it predicted the changes between one laboratory's films no better than assuming none. In–Zn and In–Ga–Zn oxides read 0.45 to 0.75, and no oxide of Hf or Zr could be checked. Other temperatures are nearly unchecked, and the cold values can be much lower still, as Si₃N₄'s was at 100 K.", "numerical_tests": "In tests on three to fourteen oxide cells each, other k-points, a higher cutoff or HSE06 moved the value at 300 K by under 2%. Twice the atoms moved Al₂O₃'s by 2%, and SiO₂'s by −1 ± 8%. VASP's force constants, with our own sum, agreed within 3% in two cells.", "at_300_k_w_per_m_k": 1.03, "its_standard_error_over_the_cells": 0.02, "by_cell_at_300_k_w_per_m_k": {"1": 1.02, "2": 0.97, "3": 1.12, "4": 1.05, "5": 1.01, "6": 1.02}, "thermal_diffusivity_at_300_k_mm2_per_s": 0.432, "by_temperature_w_per_m_k": {"100 K": 0.403, "150 K": 0.627, "200 K": 0.802, "250 K": 0.933, "300 K": 1.03, "400 K": 1.16, "500 K": 1.23, "600 K": 1.28}}, "minimum_thermal_conductivity": {"method": "Cahill and Pohl's formula, for comparison, with the speeds of sound from Voigt's averages of VASP's r²SCAN+rVV10 elastic constants. For those a learned potential proposed how the ions follow a strain.", "known_error": "For about 75 oxides and nitrides, the value at 300 K was a median 1.0 times the measured one, and 0.7 to 1.6 for eight in ten. Such cells' Young's moduli average about a fifth under the measured ones, so the speeds are probably a tenth low.", "longitudinal_and_transverse_speeds_km_per_s": [6.46, 3.52], "at_300_k_w_per_m_k": 1.2, "at_high_temperature_w_per_m_k": 1.5}, "thermodynamics": {"method": "Our harmonic sums over the same r²SCAN+rVV10 modes of our DFT code, at constant volume.", "known_error": "They weren't checked against measurements. They leave out anharmonicity, expansion, the glass transition and the configurational entropy.", "heat_capacity_j_per_g_k": {"100 K": 0.174, "150 K": 0.285, "200 K": 0.382, "250 K": 0.46, "300 K": 0.522, "400 K": 0.606, "500 K": 0.657, "600 K": 0.689}, "vibrational_entropy_at_300_k_j_per_k_and_mole_of_atoms": 15.3, "zero_point_energy_mev_per_atom": 84.8}, "vibrations": {"method": "Our sums over the same harmonic r²SCAN+rVV10 modes and Allen–Feldman diffusivities of our DFT code, with the cells pooled. A participation ratio is 1 where all atoms share a mode's energy equally.", "known_error": "They weren't checked against measurements. In four cells of various glasses, VASP's wavenumbers agreed within about 5 cm⁻¹ (root mean square). So small a cell describes the lowest band poorly, and overstates a localised mode's participation ratio.", "columns": ["per cent of the modes", "their mean diffusivity in mm²/s", "per cent of the conductivity at 300 K", "their mean participation ratio at Γ", "per cent of the infrared intensity at Γ, by the Born charges of every cell"], "by_wavenumber_per_cm": {"0 to 100": [5.1, 0.66, 11.5, 0.11, 0.8], "100 to 200": [12.8, 0.461, 19.4, 0.32, 3.1], "200 to 300": [14.3, 0.49, 21.3, 0.46, 6.3], "300 to 400": [14.1, 0.474, 18.4, 0.46, 9.7], "400 to 500": [12.0, 0.407, 11.6, 0.42, 12.7], "500 to 600": [11.4, 0.34, 7.8, 0.38, 16.6], "600 to 700": [10.3, 0.28, 4.7, 0.31, 20.2], "700 to 800": [9.3, 0.246, 3.0, 0.26, 16.5], "800 to 900": [7.1, 0.255, 1.8, 0.19, 9.8], "900 to 1000": [3.2, 0.173, 0.5, 0.09, 3.8], "1000 to 1100": [0.3, 0.073, 0.0, 0.02, 0.6]}}, "dielectric_response": {"method": "Perturbation theory in r²SCAN+rVV10 by our DFT code, on a shifted 2×2×2 mesh, with the ions' part from the harmonic modes at Γ. One soft mode can dominate that part in a cell, so these are medians over every cell.", "known_error": "These weren't themselves checked against measurements. In 356 oxide cells both constants were a median 2% above those of a method in VASP, whose static constant erred by about 25% against measured oxides. That one was 1.6 to 1.8 times too high for five of nine films with much La or Zr, and only 0.4 to 0.6 of the four highest measured constants, those of Nb₂O₅, SrTa₂O₆, LaLuO₃ and a bismuth borate.", "electronic_dielectric_constant": 3.21, "static_dielectric_constant": 11.1, "mean_born_charges_e": {"Al": 2.76, "Hf": 4.42, "N": -2.31, "O": -1.99, "Sr": 2.55}}, "run_times": ["r²SCAN+rVV10 relaxation, perturbation theory with a field and Allen–Feldman sums in our DFT code, 6 runs (97 to 103 atoms): 337 to 463 s each on 16 vCPUs (AMD EPYC)."]}